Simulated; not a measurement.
{"formula": "MoSeS", "space_group": "P-6m2", "property": "orbital make-up of the electronic states", "method": {"name": "r²SCAN+rVV10, with Löwdin's projections of the states", "program": "our DFT code", "known_error": "In our tests on 61 crystals, our DFT code and VASP agreed within 0.05 eV on a centre and 1 point on a share nine times in ten, but another choice of orbitals often changes a share by 10 to 60% of itself, and typically moves a centre by 0.1 eV, or by 0.3 for an early metal's d and 0.7 for a metal's p."}, "notes": ["Our DFT code projects the states on free atoms' orbitals, made orthogonal by Löwdin's method, and our own script averages over energy, so counts and shares are approximate.", "A shell's centre is the mean energy of the middle 80% of its filled states, over all its element's atoms, and its marks are the means around their 10% and 90% points. Its count includes its share of the bonds, so a formally empty shell has one too.", "Energies are from the valence-band top, and states are counted down to −17 eV. A shell may have gaps between its marks, so its centre is a mean and needn't be a level. Weight in a distant band can pull a mark far out, and the centre too.", "The shares of the highest filled and the lowest empty state are means over any states that are degenerate with them. Those within 0.3 eV can differ, since a flatter band nearby can outweigh that state.", "The rest of the states lies in shells that aren't named, such as most elements' outer s, or in no orbital, as between the atoms. Most metals' empty p shells aren't projected on, so their neighbours' counts and shares take in part of that weight.", "These states are calculated without spin–orbit coupling, which would split Se 4p."], "caution": "The crystal's structure or ground state is in some doubt; see the notes after the results.", "structure": {"cell": {"a": 3.237, "c": 12.766}, "sites": [["Mo", "1a", 0, 0, 0], ["Mo", "1d", "1/3", "2/3", 0.5], ["Se", "2g", 0, 0, 0.3683], ["S", "2h", "1/3", "2/3", 0.1204]], "relaxed_in": "r²SCAN+rVV10", "starting_structure": "a calculated one from the Alexandria database"}, "values": {"filled_shells": {"Mo 4d": {"electrons_per_atom": 5.2, "centre_eV": -3.32, "lower_mark_eV": null, "upper_mark_eV": -0.9}, "Se 4p": {"electrons_per_atom": 4.2, "centre_eV": -3.38, "lower_mark_eV": -5.7, "upper_mark_eV": -1.1}, "S 3p": {"electrons_per_atom": 4.3, "centre_eV": -4.05, "lower_mark_eV": -6.3, "upper_mark_eV": -2.0}}, "shares_within_0.3_eV_of_the_valence_band_top_percent": {"Mo 4d": 68, "Se 4p": 17, "S 3p": 11, "the rest": 4}, "shares_within_0.3_eV_of_the_conduction_band_bottom_percent": {"Mo 4d": 81, "S 3p": 13, "the rest": 6}, "shares_of_the_highest_filled_state_percent": {"Mo 4d": 61, "S 3p": 18, "Se 4p": 15, "the rest": 7}, "shares_of_the_lowest_empty_state_percent": {"Mo 4d": 82, "S 3p": 11, "the rest": 7}}, "ground_state": {"method": "r²SCAN+rVV10", "program": "our DFT code", "energy_above_hull_meV_per_atom": 13, "magnetic_order": "none"}, "notes_on_the_results": {"notes": ["Part of Mo 4d lies far down, among the s bands, which pull its lower mark down to −8.3 eV, so that isn't given as a value.", "The remaining notes are on the crystal's structure and ground state.", "At its size, the gap in r²SCAN+rVV10 is typically 20 to 40% too narrow, by our tests, and can be under half the real one."]}, "run_times": {"this_property": ["Our DFT code, r²SCAN+rVV10 single point with density of states (6 atoms, 300 k-points, 2,000-point k-mesh for the density of states): 10 s on 16 vCPUs (AMD EPYC)."]}}